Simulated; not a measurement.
{"formula": "SrPdCuSb2", "space_group": "I-4m2", "property": "electric field gradients and quadrupole couplings", "method": {"name": "r²SCAN", "program": "dft", "known_error": "In our tests on 74 crystals, 83 quadrupole couplings of various elements lay typically 10% from the measured ones, and within 25% four times in five, though small ones can be far off."}, "notes": ["The gradients are for atoms at rest. Vzz is the tensor's principal value of largest size. A coupling is the size of eQVzz/h, for the isotope's tabulated quadrupole moment Q (Stone, IAEA, INDC(NDS)-0833, 2021).", "Spin–orbit coupling is left out, which can move the gradients at and beside Sb. In our tests it moved some heavy elements' by next to nothing, and Bi's in Bi₂Se₃ by over half."], "caution": "Some of these results are doubtful; see the notes after them.", "structure": {"cell": {"a": 4.558, "c": 11.207}, "sites": [["Sr", "2a", 0, 0, 0], ["Pd", "2c", 0, 0.5, 0.25], ["Cu", "2d", 0, 0.5, 0.75], ["Sb", "4e", 0, 0, 0.3707]], "relaxed_in": "r²SCAN", "starting_structure": "a calculated one from the Alexandria database"}, "values": {"sites": {"Sr": {"Vzz_1e21_V_per_m2": -0.63, "asymmetry": 0.0, "isotope": "87Sr", "quadrupole_coupling_size_MHz": 4.62, "highest_NQR_line_MHz": 0.769}, "Pd": {"Vzz_1e21_V_per_m2": null}, "Cu": {"Vzz_1e21_V_per_m2": -0.53, "asymmetry": 0.0, "Vzz_axis": "along c", "isotope": "63Cu", "quadrupole_coupling_size_MHz": 2.79, "highest_NQR_line_MHz": 1.4}, "Sb": {"Vzz_1e21_V_per_m2": 22.5, "asymmetry": 0.01, "isotope": "121Sb", "quadrupole_coupling_size_MHz": 295, "highest_NQR_line_MHz": 88.5}}}, "ground_state": {"method": "r²SCAN", "program": "dft", "energy_above_hull_meV_per_atom": 37, "magnetic_order": "none"}, "notes_on_the_results": {"notes": ["In 10²¹ V/m², Vzz comes out as −0.66 (asymmetry 0.00) at Pd. That isn't given as a value, since it changes much with the k-points.", "At Cu, a coarser mesh of k-points changes the gradient by 15%.", "By Löwdin's projections, Cu's d orbitals hold 9.79 electrons, and dxy + dx²−y² − (dxz + dyz)/2 − dz² is 0.00, with z along the axis of Vzz. These counts move charge from anions to cations, so they compare only between sites with like neighbours, and to about 0.03 electron. A positive imbalance makes Vzz more positive, but uneven p orbitals, which aren't counted, often outweigh it.", "At Sr and Sb, a coarser mesh of k-points may change the gradient by up to a quarter, or by 0.04 × 10²¹ V/m² where it is small."]}, "run_times": {"this_property": ["r²SCAN single point with electric field gradients (5 atoms, 3,888 k-points): 34 s on 16 vCPUs (Intel Xeon).", "r²SCAN single point with electric field gradients (5 atoms, 1,600 k-points): 44 s on 4 vCPUs (Intel Xeon).", "r²SCAN single point (5 atoms, 864 k-points): 22 s on 4 vCPUs (AMD EPYC).", "Together these used 13 vCPU-minutes."]}}